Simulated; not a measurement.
{"formula": "PdTeSe2", "space_group": "P2/c", "property": "orbital make-up of the electronic states", "method": {"name": "r²SCAN, with Löwdin's projections of the states", "program": "our DFT code", "known_error": "In our tests on 61 crystals, our DFT code and VASP agreed within 0.05 eV on a centre and 1 point on a share nine times in ten, but another choice of orbitals often changes a share by 10 to 60% of itself, and typically moves a centre by 0.1 eV, or by 0.3 for an early metal's d and 0.7 for a metal's p."}, "notes": ["Our DFT code projects the states on free atoms' orbitals, made orthogonal by Löwdin's method, and our own script averages over energy, so counts and shares are approximate.", "A shell's centre is the mean energy of the middle 80% of its filled states, over all its element's atoms, and its marks are the means around their 10% and 90% points. Its count includes its share of the bonds, so a formally empty shell has one too.", "Energies are from the Fermi level, and states are counted down to −12 eV, or −17 for Te 5s, Te 5p and Se 4p. A shell may have gaps between its marks, so its centre is a mean and needn't be a level. Weight in a distant band can pull a mark far out, and the centre too.", "Densities of states are of both spins, and are converged to about 5%, except beside narrow peaks and in dips. Those at the Fermi level are averaged over about 0.1 eV, so beside a steep edge they take in its tail.", "The rest of the states lies in shells that aren't named, such as most elements' outer s, or in no orbital, as between the atoms. Most metals' empty p shells aren't projected on, so their neighbours' counts and shares take in part of that weight.", "These states are calculated without spin–orbit coupling, which would split Se 4p and Te 5p."], "values": {"filled_shells": {"Pd 4d": {"electrons_per_atom": 8.8, "centre_eV": -3.78, "lower_mark_eV": -5.5, "upper_mark_eV": -1.9}, "Te 5s": {"electrons_per_atom": 1.9, "centre_eV": -11.07, "lower_mark_eV": -13.1, "upper_mark_eV": -6.8}, "Te 5p": {"electrons_per_atom": 3.9, "centre_eV": -2.69, "lower_mark_eV": -6.4, "upper_mark_eV": -0.5}, "Se 4p": {"electrons_per_atom": 4.3, "centre_eV": -3.67, "lower_mark_eV": -5.9, "upper_mark_eV": -1.0}}, "states_at_the_fermi_level_per_eV_per_atom": 0.51, "mean_states_per_eV_per_atom_in_ranges_from_the_fermi_level": {"−1.5 to 0 eV": 0.57, "−0.3 to 0 eV": 0.47, "0 to 0.3 eV": 0.53, "0 to 1.5 eV": 0.58}, "shares_at_the_fermi_level_percent": {"Se 4p": 37, "Te 5p": 36, "Pd 4d": 19, "Te 5s": 1, "the rest": 7}, "states_at_the_fermi_level_per_eV_per_atom_of_its_element": {"Pd 4d": 0.4, "Te 5s": 0.021, "Te 5p": 0.73, "Se 4p": 0.37}}, "structure": {"cell": {"a": 7.877, "b": 3.913, "c": 6.32, "beta": 90.76}, "sites": [["Pd", "2e", 0, 0.2574, 0.25], ["Te", "2b", 0.5, 0.5, 0], ["Se", "4g", 0.1665, 0.2514, 0.9157]], "relaxed_in": "r²SCAN", "starting_structure": "a calculated one from the Alexandria database"}, "ground_state": {"method": "r²SCAN", "program": "our DFT code", "energy_above_hull_meV_per_atom": 94, "magnetic_order": "none"}, "notes_on_the_results": {"notes": ["Within 1.5 eV of the Fermi level the density of states, per eV and atom and averaged over about 0.1 eV, is highest (0.96) at +0.90 eV. It stays above half of that from −0.13 to +1.18 eV. Within 1.5 eV of the Fermi level it is lowest (0.19) at the upper end of that range."]}, "run_times": {"this_property": ["Our DFT code, r²SCAN single point with density of states (8 atoms, 270 k-points, 1,683-point k-mesh for the density of states): 30 s on 16 vCPUs (AMD EPYC)."]}}